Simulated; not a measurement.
{"formula": "CsAuSe", "space_group": "Cmcm", "property": "Mössbauer parameters", "of": {"nucleus": "197Au"}, "method": {"name": "r²SCAN+rVV10", "program": "dft", "known_error": "Those of linear gold(I) were 11 to 38% too small, and those of square-planar gold(III) up to 1.9 mm/s off, most of all where the measured one is near zero."}, "notes": ["Spin–orbit coupling is left out, which can move the gradients at and beside Au. In our tests it moved some heavy elements' by next to nothing, and Bi's in Bi₂Se₃ by over half.", "The line was fitted to shifts from −1.47 to +2.45 mm/s, so one outside that range may be further off.", "The remaining notes are on the crystal's structure and ground state.", "The gap in r²SCAN+rVV10 is typically 20 to 30% too narrow, by our tests."], "caution": "The crystal's structure or ground state is in some doubt; see the notes after the results.", "values": {"sites": {"Au": {"isomer_shift_mm_per_s": null, "quadrupole_splitting_mm_per_s": -5.31, "Vzz_1e21_V_per_m2": -49.9, "asymmetry": 0.13, "Vzz_axis": "towards a neighbouring Se"}}}, "structure": {"cell": {"a": 7.096, "b": 8.64, "c": 6.822}, "sites": [["Cs", "4c", 0, 0.3722, 0.25], ["Au", "4a", 0, 0, 0], ["Se", "4c", 0, 0.7991, 0.25]], "relaxed_in": "r²SCAN+rVV10", "starting_structure": "a calculated one from the Open Quantum Materials Database"}, "ground_state": {"method": "r²SCAN+rVV10", "program": "dft", "energy_above_hull_meV_per_atom": 0, "magnetic_order": "none"}, "notes_on_the_results": {"notes": ["The parameters are for atoms at rest. Velocities are for the γ ray of 77.3 keV. The splitting has the sign of eQVzz, for the ground level's tabulated quadrupole moment Q of +547 mb (Stone, IAEA, INDC(NDS)-0833, 2021).", "At Au the isomer shift comes out as +3.02 mm/s.", "By Löwdin's projections in the DFT code, Au's d orbitals hold 9.68 electrons, and dxy + dx²−y² − (dxz + dyz)/2 − dz² is +0.21, with z along the axis of Vzz. These counts move charge from anions to cations, so they compare only between sites with like neighbours, and to about 0.03 electron. A positive imbalance makes Vzz more positive, but uneven p orbitals, which aren't counted, often outweigh it.", "The isomer shift is against a source in Pt, from the density at the nucleus by a straight line that is fitted to the measured shifts of 12 sites. It misses those by nearly a fifth of their range, so the shift isn't given as a value.", "The remaining notes are on the crystal's structure and ground state.", "The crystal's relaxation began in space group P2_1/m with 6 atoms in the primitive cell, and ended within 0.03 Å of the higher symmetry of space group Cmcm.", "Learned potentials relaxed some other structures of this formula and put them higher, and DFT didn't calculate them, so one may still be lower."]}, "run_times": {"this_property": ["r²SCAN+rVV10 single point with electric field gradients (6 atoms, 192 k-points): 29 s on 4 vCPUs (Intel Xeon).", "r²SCAN+rVV10 single point (6 atoms, 192 k-points): 36 s on 4 vCPUs (Intel Xeon).", "Together these used 4.3 vCPU-minutes."]}}